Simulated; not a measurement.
{"material": "amorphous Hf₂Si₂O₅N₂", "defect": "interstitial Cu", "method": "These results are calculated by density functional theory, in the hybrid HSE06 unless a key names another functional. The film is modelled by 6 periodic cells, with no surface, which were chosen from 12 for a low energy, a wide gap and few dangling bonds. First the learned potential PET-MAD-S 1.6 quenched them from the melt at about 70 K/ps, with springs to keep hot anions from pairing. r²SCAN then aged each by keeping whichever of over 100 local disturbances lowered it, and r²SCAN+rVV10 relaxed it to zero stress. Plain r²SCAN then relaxed its atoms once more. Each site is a random hollow of a cell. The film only relaxes about the defect, and isn't melted or annealed with it, so an impurity that was there during growth may be bonded otherwise. The search can move the defect by a bond or more, and to another place at each charge. Our plane-wave PAW DFT code relaxed each charge at fixed volume and spin, first in r²SCAN (500 eV) from distorted starts and from the neighbouring charges' structures, and then in HSE06 (450 eV) from the best of those, at Γ. Spin–orbit coupling and zero-point motion are left out. Charged cells have Kumagai and Oba's correction, and vertical levels that of Gake et al., both in our own code, with the film's dielectric constants from perturbation theory in r²SCAN, at Γ in one to three of its cells.", "known_error": "In our tests, mostly on vacancies, H and main-group guests in oxides and nitrides, a site's thermodynamic level in HSE06 moved by 0.05 eV in VASP at the same structures (root mean square), by 0.2 in a cell four times as large, and by 0.2 with 60% more starts, which moved a mean of six sites by 0.1. Most hardly moved, and a few by 1 eV or more. Those starts moved HSE06's vertical levels by 0.4 eV, and formation energies in both HSE06 and r²SCAN by 0.2, apart from two sites in Si₃N₄. Where we compared them, HSE06's gaps of such cells lay from about 1.5 eV under measured ones (SiO₂ and AlN) to about 1 over (Nb₂O₅), so whether a level near an edge is in a real film's gap isn't settled.", "check_against_measurements": "We found no measured level of an identified defect in an amorphous nitride. In HSE06, eleven vertical levels in amorphous oxides were 0.9 eV from measured absorption, photoemission and detrapping energies (root mean square), which misses our bar of 0.6, though an absorption also has the attraction that these leave out. The error in a change was 1.2 eV, against 2.1 for predicting none. HSE06's thermodynamic levels in two silicate glasses failed against redox potentials in melts: under 80% of pairs were in order, and changes were worse than predicting none. A melt compensates each charge and these cells don't, and the errors follow the defect's charge, by about 1 eV for each unit.", "definitions": "A level is the Fermi level at which two relaxed charges are equal in energy, whatever barrier lies between them. A vertical level keeps the atoms of its first charge, and has no attraction between electron and hole. Each method's edges are its own highest filled and lowest empty levels of the same cell with nothing added. They can be tail states, and they and the film's own traps can lie on the miscoordinated atoms that a fast quench leaves. U is the level at which a charge gains an electron less that at which it loses one. It is given only at sites where every carrier is on or beside the defect, and the spin on the Cu changes in both steps with no bond between anions made or broken, so its mean needn't be the difference of the mean levels. A carrier counts as spread if under about half of it lies in a sphere of 15 atoms' volume. So small a cell can't hold a shallow, hydrogen-like state. A state with no unpaired electron is spin-restricted. Each method has its own state of each charge, which is the lowest that it found, except that one with a spread carrier has to be 0.7 eV lower to count, and one with a carrier trapped elsewhere 0.5 eV. Charges that weren't tried can be lower, as the film itself can trap further carriers. A bond is any contact within 0.45 Å of the covalent radii's sum that no third atom bridges at over 80°. Formation energies have the Fermi level at the method's own valence edge, and exchange atoms with fcc Cu. They leave out what the glass itself gained, where undoing the defect shows a gain. If the Cu held all the change, its formal valence would be the charge. An atom's spin or share is that in its Voronoi cell.", "charges_tried": ["+3", "+2", "+1", "0", "−1"], "site": "1 of 6", "place_angstrom": [5.94, 6.29, 9.07], "the_host_cells_atoms_by_number_of_bonds_in_r2scan": {"Hf": {"5": 2, "6": 12, "7": 4, "8": 2}, "N": {"3": 13, "4": 7}, "O": {"2": 14, "3": 32, "4": 4}, "Si": {"4": 19, "5": 1}}, "structure_before_relaxing_made_from_the_r2scan_host": {"lattice_angstrom": [[10.863, -0.011, -0.057], [-0.015, 11.334, -0.1], [-0.055, -0.101, 10.907]], "positions_angstrom": {"Hf1": [5.56, 5.99, 1.09], "Hf2": [10.49, 3.2, 0.88], "Hf3": [9.52, 10.22, 4.13], "Hf4": [1.74, 9.05, 3.22], "Hf5": [0.62, 1.36, 3.34], "Hf6": [0.44, 8.53, 8.6], "Hf7": [5.23, 2.88, 7.37], "Hf8": [8.93, 10.75, 7.78], "Hf9": [5.59, 2.89, 0.11], "Hf10": [8.07, 7.49, 9.51], "Hf11": [2.62, 6.98, -0.05], "Hf12": [9.38, 11.02, 0.49], "Hf13": [0.85, 6.94, 5.87], "Hf14": [4.26, 0.03, 8.98], "Hf15": [10.67, 5.39, 9.51], "Hf16": [6.47, 11.1, 5.69], "Hf17": [3.27, 2.99, 2.27], "Hf18": [4.59, 8.29, 8.82], "Hf19": [2.56, 3.46, 9.36], "Hf20": [7.2, 9.18, 2.26], "N21": [7.0, 2.75, 9.11], "N22": [5.1, 4.14, 2.03], "N23": [2.23, 5.58, 9.17], "N24": [4.67, 9.85, 10.13], "N25": [9.68, 6.85, 2.06], "N26": [2.04, 5.26, 6.29], "N27": [10.22, 7.36, 10.27], "N28": [6.91, 11.38, 7.78], "N29": [9.02, 3.53, 5.25], "N30": [5.99, 0.71, 10.44], "N31": [1.25, 2.93, 7.61], "N32": [9.37, 4.76, 0.18], "N33": [6.93, 4.03, 6.92], "N34": [4.03, 9.88, 7.51], "N35": [10.29, 5.86, 4.64], "N36": [5.71, 10.43, 1.79], "N37": [9.92, 0.91, 4.51], "N38": [3.99, 7.01, 7.16], "N39": [10.77, 8.49, 4.27], "N40": [1.44, 8.73, 6.78], "O41": [5.97, 8.06, 5.44], "O42": [4.52, 6.98, 10.51], "O43": [7.49, 5.12, 2.25], "O44": [2.63, 1.54, 3.88], "O45": [8.59, 0.45, 9.8], "O46": [7.48, 9.78, 0.13], "O47": [3.98, 4.35, 7.9], "O48": [4.36, 6.35, 4.48], "O49": [6.58, 3.48, 4.19], "O50": [6.21, 7.43, 2.85], "O51": [7.31, 10.29, 3.91], "O52": [8.21, 5.63, 8.79], "O53": [10.8, 1.52, 9.41], "O54": [7.52, 6.92, 0.5], "O55": [7.28, 5.79, 4.95], "O56": [7.12, 2.6, 1.53], "O57": [4.32, 2.18, 9.01], "O58": [5.87, 4.69, 10.51], "O59": [2.36, 0.46, 9.53], "O60": [0.76, 3.68, 10.27], "O61": [2.21, 8.35, 9.6], "O62": [2.5, 11.21, 5.72], "O63": [3.27, 2.7, 5.91], "O64": [0.99, 5.91, 0.66], "O65": [4.84, 1.06, 6.47], "O66": [6.5, 8.06, 8.6], "O67": [8.31, 7.91, 4.08], "O68": [3.19, 10.23, 2.58], "O69": [10.83, 6.69, 7.71], "O70": [9.93, 1.3, 1.49], "O71": [3.46, 3.32, 0.24], "O72": [1.38, 2.49, 1.76], "O73": [0.21, 10.65, 8.16], "O74": [9.12, 9.87, 2.11], "O75": [4.37, 1.33, 1.89], "O76": [9.16, 8.94, 8.51], "O77": [7.44, 1.4, 5.53], "O78": [3.6, 6.52, 1.88], "O79": [3.47, 8.83, 5.09], "O80": [0.75, 3.29, 4.92], "O81": [4.76, 11.59, 4.2], "O82": [8.56, 10.22, 5.97], "O83": [10.22, 3.71, 2.81], "O84": [2.68, 4.52, 3.42], "O85": [9.56, 3.7, 8.35], "O86": [0.22, 10.55, 10.66], "O87": [1.2, 8.28, 1.44], "O88": [1.98, 7.05, 3.89], "O89": [0.59, 10.74, 3.11], "O90": [9.6, 1.49, 7.09], "Si91": [9.81, 7.2, 3.74], "Si92": [3.15, 6.04, 3.4], "Si93": [1.84, 3.57, 6.14], "Si94": [4.4, 7.53, 5.61], "Si95": [0.8, 0.15, 9.53], "Si96": [2.78, 9.71, 6.39], "Si97": [9.0, 1.84, 5.51], "Si98": [4.45, 11.24, 2.57], "Si99": [10.89, 7.21, 0.93], "Si100": [6.84, 7.2, 4.36], "Si101": [6.62, 3.7, 2.58], "Si102": [10.59, 2.44, 8.05], "Si103": [8.58, 5.79, 1.21], "Si104": [3.05, 5.69, 7.61], "Si105": [5.96, 10.59, 0.13], "Si106": [7.14, 1.05, 9.25], "Si107": [7.87, 4.06, 8.36], "Si108": [10.3, 4.21, 4.35], "Si109": [3.53, 1.07, 5.26], "Si110": [7.45, 4.24, 5.35], "Cu111": [5.94, 6.29, 9.07]}}, "gap_in_hse06_ev": 4.63, "gap_in_r2scan_ev": 3.72, "levels": [{"charges": "+3/+2", "above_valence_edge_in_hse06_ev": 0.04, "below_conduction_edge_in_hse06_ev": 4.59, "above_valence_edge_in_r2scan_ev": -0.23, "notes_on_hse06": ["Here the spin changes on the atoms beside the Cu, and hardly on the Cu itself."]}, {"charges": "+2/+1", "above_valence_edge_in_hse06_ev": 1.83, "below_conduction_edge_in_hse06_ev": 2.81, "above_valence_edge_in_r2scan_ev": 1.23}, {"charges": "+1/0", "above_valence_edge_in_hse06_ev": 3.87, "below_conduction_edge_in_hse06_ev": 0.77, "above_valence_edge_in_r2scan_ev": 3.22, "notes_on_hse06": ["Here a carrier lies mainly on the film's atoms beyond the defect's first neighbours at charge 0, in a trap that the film has anyway or that the defect made."]}, {"charges": "0/−1", "above_valence_edge_in_hse06_ev": 3.89, "below_conduction_edge_in_hse06_ev": 0.74, "above_valence_edge_in_r2scan_ev": 3.28, "notes_on_hse06": ["Here a carrier lies mainly on the film's atoms beyond the defect's first neighbours at charge 0, in a trap that the film has anyway or that the defect made."]}], "vertical_levels": [{"from_charge": "+3", "to_charge": "+2", "above_valence_edge_in_hse06_ev": 1.13, "below_conduction_edge_in_hse06_ev": 3.51}, {"from_charge": "+2", "to_charge": "+1", "above_valence_edge_in_hse06_ev": 3.15, "below_conduction_edge_in_hse06_ev": 1.49}, {"from_charge": "+1", "to_charge": "+2", "above_valence_edge_in_hse06_ev": 0.58, "below_conduction_edge_in_hse06_ev": 4.05}, {"from_charge": "−1", "to_charge": "0", "above_valence_edge_in_hse06_ev": 1.38, "below_conduction_edge_in_hse06_ev": 3.25}], "states_in_hse06": [{"charge": "+3", "unpaired_electrons": 2, "carriers": "on or beside the defect", "lowest_of_the_charges_tried_at_fermi_levels": "below 0.04 eV", "formation_energy_in_r2scan_ev": -1.65, "correction_included_in_hse06_ev": 1.53, "bonds_of_the_added_Cu": "O at 1.95, N at 1.97, O at 2.00, N at 2.17 Å", "atoms_with_most_spin": [{"atom": "N33", "spin": 0.88, "from_the_added_atom_angstrom": 2.0, "bonds": "Si at 1.74, Cu at 1.97, Hf at 2.13 Å"}, {"atom": "Cu111", "spin": 0.69}], "other_minima": [{"uncorrected_energy_over_this_in_hse06_ev": 0.35, "unpaired_electrons": 0}], "unpaired_electrons_tried_in_either_method": [0, 2], "starts": {"HSE06": 2, "r²SCAN": 31}, "largest_force_ev_per_angstrom": 0.013, "relaxed_positions_of_atoms_that_moved_over_0.15_angstrom": {"Hf7": [5.14, 2.77, 7.31], "Hf9": [5.54, 2.76, 0.17], "Hf10": [8.03, 7.77, 9.66], "Hf11": [2.6, 6.84, -0.01], "Hf15": [10.78, 5.37, 9.35], "Hf18": [4.4, 8.26, 8.88], "N32": [9.05, 4.68, 0.05], "N33": [6.46, 4.35, 6.76], "N38": [4.27, 6.76, 7.19], "O42": [4.51, 6.77, 10.51], "O52": [7.85, 5.73, 8.88], "O58": [6.24, 4.62, 10.63], "O65": [4.76, 0.92, 6.5], "O66": [6.38, 7.81, 8.56], "O77": [7.38, 1.53, 5.64], "O85": [9.77, 3.86, 8.42], "Si107": [7.67, 4.32, 9.77], "Cu111": [6.27, 6.07, 7.7]}}, {"charge": "+2", "unpaired_electrons": 1, "carriers": "on or beside the defect", "lowest_of_the_charges_tried_at_fermi_levels": "above 0.04 eV and below 1.83 eV", "formation_energy_in_r2scan_ev": -1.88, "correction_included_in_hse06_ev": 0.72, "bonds_of_the_added_Cu": "N at 1.94, O at 1.98, O at 2.04, N at 2.17 Å", "atoms_with_most_spin": [{"atom": "Cu111", "spin": 0.69}], "unpaired_electrons_tried_in_either_method": [1], "starts": {"HSE06": 2, "r²SCAN": 20}, "largest_force_ev_per_angstrom": 0.016, "relaxed_positions_of_atoms_that_moved_over_0.15_angstrom": {"Hf7": [5.49, 2.81, 7.47], "Hf9": [5.53, 2.75, 0.18], "Hf10": [8.04, 7.74, 9.66], "Hf11": [2.63, 6.81, -0.04], "Hf12": [9.53, 11.06, 0.52], "Hf15": [10.82, 5.35, 9.36], "Hf18": [4.43, 8.27, 8.87], "Hf19": [2.58, 3.28, 9.34], "N32": [9.07, 4.68, 0.06], "N33": [6.44, 4.37, 6.75], "N38": [4.27, 6.76, 7.2], "O42": [4.54, 6.78, 10.5], "O47": [3.96, 4.15, 7.95], "O52": [7.87, 5.74, 8.9], "O55": [7.42, 5.78, 4.78], "O57": [4.43, 2.14, 9.14], "O58": [6.26, 4.61, 10.62], "O59": [2.42, 0.55, 9.43], "O61": [2.27, 8.2, 9.61], "O66": [6.4, 7.83, 8.55], "O77": [7.38, 1.55, 5.7], "O79": [3.59, 8.74, 5.18], "O83": [10.1, 3.84, 2.8], "O85": [9.71, 3.85, 8.49], "Si104": [3.12, 5.53, 7.61], "Si107": [7.71, 4.32, 9.76], "Cu111": [6.28, 6.06, 7.66]}}, {"charge": "+1", "unpaired_electrons": 0, "carriers": "on or beside the defect", "lowest_of_the_charges_tried_at_fermi_levels": "above 1.83 eV and below 3.87 eV", "formation_energy_in_r2scan_ev": -0.66, "correction_included_in_hse06_ev": 0.23, "bonds_of_the_added_Cu": "N at 1.92, O at 2.04, O at 2.39 Å", "other_minima": [{"uncorrected_energy_over_this_in_hse06_ev": 0.07, "unpaired_electrons": 0}], "unpaired_electrons_tried_in_either_method": [0, 2], "starts": {"HSE06": 2, "r²SCAN": 19}, "largest_force_ev_per_angstrom": 0.018, "relaxed_positions_of_atoms_that_moved_over_0.15_angstrom": {"Hf7": [5.02, 2.93, 7.16], "Hf10": [8.09, 7.72, 9.65], "Hf12": [9.56, 10.96, 0.48], "Hf14": [4.45, 0.04, 8.86], "N21": [7.31, 2.76, 9.49], "N24": [4.79, 9.81, 10.02], "N32": [9.15, 4.69, 0.18], "N33": [6.47, 4.17, 6.78], "O42": [4.53, 6.81, 10.5], "O47": [3.78, 4.31, 7.93], "O52": [8.29, 5.76, 9.06], "O54": [7.53, 7.02, 0.64], "O57": [4.51, 2.21, 8.98], "O58": [6.36, 4.71, 10.59], "O59": [2.48, 0.52, 9.4], "O66": [6.44, 7.71, 8.54], "O85": [9.78, 3.85, 8.51], "O86": [0.39, 10.56, 10.6], "Si106": [7.26, 1.1, 9.34], "Si107": [7.84, 4.33, 9.83], "Cu111": [6.39, 5.9, 7.62]}}, {"charge": "0", "unpaired_electrons": 1, "carriers": "some trapped elsewhere in the film", "lowest_of_the_charges_tried_at_fermi_levels": "above 3.87 eV and below 3.89 eV", "formation_energy_in_r2scan_ev": 2.56, "bonds_of_the_added_Cu": "N at 1.92, O at 2.03, O at 2.41 Å", "atoms_with_most_spin": [{"atom": "Hf11", "spin": 0.31, "from_the_added_atom_angstrom": 5.1, "bonds": "O at 2.04, O at 2.06, O at 2.07, N at 2.15, O at 2.18, O at 2.62 Å"}, {"atom": "Hf1", "spin": 0.17, "from_the_added_atom_angstrom": 4.5, "bonds": "O at 2.03, N at 2.11, O at 2.13, O at 2.16, O at 2.29, O at 2.30, O at 2.42 Å"}], "other_minima": [{"uncorrected_energy_over_this_in_hse06_ev": 1.55, "unpaired_electrons": 1, "carriers": "on or beside the defect"}], "unpaired_electrons_tried_in_either_method": [1], "starts": {"HSE06": 4, "r²SCAN": 29}, "largest_force_ev_per_angstrom": 0.019, "relaxed_positions_of_atoms_that_moved_over_0.15_angstrom": {"Hf7": [5.01, 2.96, 7.13], "Hf10": [8.07, 7.72, 9.62], "Hf11": [2.68, 6.8, -0.02], "Hf12": [9.57, 10.93, 0.46], "Hf14": [4.48, 0.07, 8.82], "N21": [7.36, 2.76, 9.47], "N24": [4.8, 9.86, 9.98], "N32": [9.15, 4.7, 0.17], "N33": [6.48, 4.19, 6.77], "O45": [8.7, 0.34, 9.83], "O47": [3.79, 4.34, 7.91], "O52": [8.3, 5.76, 9.04], "O54": [7.53, 7.03, 0.61], "O57": [4.56, 2.24, 8.95], "O58": [6.35, 4.71, 10.54], "O59": [2.51, 0.48, 9.34], "O61": [2.33, 8.24, 9.56], "O66": [6.43, 7.72, 8.51], "O71": [3.52, 3.01, 0.19], "O85": [9.83, 3.86, 8.48], "O86": [0.42, 10.56, 10.59], "Si95": [0.95, 0.19, 9.44], "Si106": [7.29, 1.1, 9.34], "Si107": [7.85, 4.34, 9.81], "Cu111": [6.38, 5.92, 7.59]}}, {"charge": "−1", "unpaired_electrons": 0, "carriers": "on or beside the defect", "lowest_of_the_charges_tried_at_fermi_levels": "above 3.89 eV", "formation_energy_in_r2scan_ev": 5.84, "correction_included_in_hse06_ev": -0.1, "bonds_of_the_added_Cu": "O at 2.17, O at 2.23, Hf at 2.69, Hf at 2.74 Å", "other_minima": [{"uncorrected_energy_over_this_in_hse06_ev": 0.06, "unpaired_electrons": 0}], "unpaired_electrons_tried_in_either_method": [0], "starts": {"HSE06": 2, "r²SCAN": 33}, "largest_force_ev_per_angstrom": 0.036, "relaxed_positions_of_atoms_that_moved_over_0.15_angstrom": {"Hf7": [5.04, 2.91, 7.17], "Hf9": [5.85, 2.77, 0.11], "Hf11": [2.59, 6.63, 0.11], "Hf14": [3.99, 0.1, 9.35], "Hf17": [3.34, 3.11, 1.99], "Hf18": [4.33, 8.36, 9.02], "Hf19": [2.66, 3.5, 9.59], "N21": [7.15, 2.66, 9.26], "N22": [5.26, 4.11, 1.85], "N23": [2.07, 5.58, 9.13], "N24": [4.51, 9.83, 10.4], "N28": [6.99, 11.4, 7.63], "N33": [6.91, 3.87, 6.93], "N34": [3.77, 10.03, 7.82], "O45": [8.53, 0.26, 9.75], "O48": [4.41, 6.37, 4.65], "O52": [8.06, 5.6, 8.74], "O53": [10.63, 1.5, 9.39], "O56": [7.27, 2.54, 1.63], "O57": [4.18, 2.04, 8.64], "O58": [2.98, 4.58, 11.38], "O59": [2.13, 0.55, 9.85], "O61": [2.17, 8.15, 9.68], "O64": [0.76, 5.88, 0.65], "O65": [4.93, 1.14, 6.23], "O66": [6.3, 8.11, 8.78], "O71": [3.84, 2.5, 0.05], "O75": [4.44, 1.38, 2.12], "O76": [9.09, 8.85, 8.38], "O77": [7.54, 1.41, 5.36], "O78": [3.71, 6.7, 2.07], "O79": [3.62, 8.9, 5.32], "O81": [4.72, 11.37, 4.22], "O82": [8.7, 10.23, 5.9], "O84": [2.89, 4.55, 3.39], "O86": [0.05, 10.5, 10.7], "Si92": [3.23, 6.08, 3.54], "Si94": [4.45, 7.56, 5.78], "Si95": [0.63, 0.15, 9.63], "Cu111": [5.31, 4.97, 9.61]}}]}